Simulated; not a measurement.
{"formula": "Ti2MoPd", "space_group": "P4/mmm", "property": "relaxed structure and formation energy", "method": {"name": "r²SCAN", "program": "dft", "known_error": "On alloys and other crystals with few anions or none in our tests, it missed measured formation enthalpies by 0.05 eV per atom and volumes by 1.5% on average. Its competing phases and elements may have used any of our builds. Put on one zero, their energies agreed within 0.13 meV per atom in nine of ten, but about one magnetic run in fifty ended in another state."}, "notes": ["A learned potential took the relaxation's first steps, and DFT finished it. No distortion of lower symmetry was looked for, except any that an order of spins or orbitals brings, so the crystal may be unstable against one.", "The hull is built from a list of measured and predicted phases of these elements, in the same method. Most of those were relaxed by a learned potential and then loosely by DFT, which in a few left the potential's cell as it was.", "In our tests the cohesive energies of 22 transition metals missed by 0.4 eV per atom on average, and a compound carries its elements' errors in proportion.", "The states at the Fermi level are averaged over about 0.1 eV.", "The formation energy is relative to ω-Ti (lower in r²SCAN than its usual form), bcc Mo and fcc Pd (ferromagnetic in r²SCAN, unlike the real metal; the moments lower that metal by about 10 meV per Pd atom)."], "caution": "Some of these results are doubtful; see the notes after them.", "values": {"formation_energy_eV_per_atom": -0.43, "energy_above_hull_meV_per_atom": 0, "cohesive_energy_eV_per_atom": 5.2, "band_gap_eV": 0.0, "states_at_fermi_level_per_eV_per_atom": 0.61, "unenhanced_sommerfeld_coefficient_mJ_per_K2_per_mol_of_atoms": 1.45, "density_g_per_cm3": 7.92, "volume_Å3_per_atom": 15.63, "magnetic_order": "none", "dimensions_of_bonding": 3, "is_polar": false, "nearest_neighbours_Å": {"Ti–Mo": 2.69, "Ti–Pd": 2.77}, "neighbours": {"Ti": "4 Mo at 2.69 Å, 4 Pd at 2.77 Å and 6 Ti (1 at 2.97, 4 at 3.17 and 1 at 3.27 Å)", "Mo": "8 Ti at 2.69 Å, 2 Pd at 3.12 Å and 4 Mo at 3.17 Å", "Pd": "8 Ti at 2.77 Å, 2 Mo at 3.12 Å and 4 Pd at 3.17 Å"}, "lowest_mixture_of_other_formulas": [{"formula": "Ti3MoPd2", "space_group": "Cmmm", "share_of_atoms": 0.5, "formation_energy_eV_per_atom": -0.462, "structure_is_from": "Alexandria"}, {"formula": "TiMo2", "space_group": "I4/mmm", "share_of_atoms": 0.25, "formation_energy_eV_per_atom": -0.147, "structure_is_from": "OQMD"}, {"formula": "Ti2Pd", "space_group": "I4/mmm", "share_of_atoms": 0.25, "formation_energy_eV_per_atom": -0.453, "structure_is_from": "the Materials Project"}], "energy_above_that_mixture_meV_per_atom": -49}, "structure": {"cell": {"a": 3.165, "c": 6.24}, "sites": [["Ti", "2g", 0, 0, 0.2381], ["Mo", "1c", 0.5, 0.5, 0], ["Pd", "1d", 0.5, 0.5, 0.5]], "relaxed_in": "r²SCAN", "before_relaxation": {"source": "a calculated one from the Open Quantum Materials Database", "space_group": "P4/mmm", "cell": {"a": 3.171, "c": 6.251}, "sites": [["Ti", "2g", 0, 0, 0.2371], ["Mo", "1c", 0.5, 0.5, 0], ["Pd", "1d", 0.5, 0.5, 0.5]]}}, "notes_on_the_results": {"notes": ["Learned potentials relaxed some other structures of this formula and put them higher, and DFT didn't calculate them, so one may still be lower. The nearest is in space group Fm-3m, and is estimated to lie about 35 meV per atom higher.", "The relaxed crystal is itself among the listed phases, one from OQMD.", "No lower state came from starting with parallel or opposed spins."]}, "run_times": {"relaxation_and_ground_state": ["The learned potential PET-MAD, first guess at the structure, which DFT may not use (4 atoms): 13 s on 4 vCPUs (AMD EPYC).", "r²SCAN single point, 10 runs: from 5 s (4 atoms, 150 k-points, spin-polarised) to 21 s (8 atoms, 256 k-points, spin-polarised, light settings) on 4 vCPUs, summing to 1.8 min.", "r²SCAN relaxation, 2 runs (4 atoms): 6 s (576 k-points, 5 steps) and 53 s (3,388 k-points, 6 steps) on 4 vCPUs (Intel Xeon).", "r²SCAN single point with band energies (4 atoms, 810 k-points, bands at 306 k-points): 12 s on 4 vCPUs (Intel Xeon 6975P-C).", "Together these used 13 vCPU-minutes."]}}